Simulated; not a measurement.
{"material": "amorphous Si₀.₈Al₀.₂O₁.₆₃N₀.₁₈ on 4H-SiC", "family": "amorphous insulators on GaN and silicon carbide", "design": {"channel": "4H-SiC", "host": "Si", "guest": "Al", "share": 0.2, "nitrogen": 0.1}, "what": "one cell of amorphous Si₀.₈Al₀.₂O₁.₆₃N₀.₁₈", "formula": "Al8N8O68Si34", "method": "Quenched from the melt with the learned potential PET-MAD, which also gave the vibrations, and relaxed with its cell in r²SCAN (our DFT code). The gap with vibrations is from one snapshot, so its difference from the gap at rest is noisy. A gap is at Γ. It passes over one filled level for every 20 anions, and up to as many empty ones that are spread over fewer than ten atoms. The optical permittivity is from r²SCAN in VASP.", "check_against_measurements": {"summary": "Barriers for holes were compared with 18 photoemission values from three groups, mostly of simple oxides on GaN. A change of insulator within one group's values was 0.63 eV off, against 1.03 eV for predicting no change, but among the metal oxides alone it was hardly better than predicting no change. Barriers for electrons failed the same check (1.6 eV off, no better than no change), and oxynitrides, the interface's own dipole and the other properties are unchecked.", "properties": {"barrier for holes": {"bar": "missed, with an error in a change of 0.63 eV, where 0.5 was allowed and predicting no change gives 1.03", "least_change_taken_as_resolved": "0.65 eV"}}, "failed": {"barrier for electrons": "an error in a change of 1.63 eV, against a bar of 0.50 and 1.60 for predicting no change"}}, "known_limit": "Against 12 measured cases on GaN and SiC, ten of this method's conduction edges were within about 0.8 eV, as often high as low. MgO's was about 3 eV too low, and that of an oxide of Al and Ti 1.5 eV too high. So a change in the barrier for electrons between insulators was no better than predicting none.", "caveats": ["By our own rule, a cell is partly crystallised if its cations' strongest Bragg peak is over half a perfect crystal's. Glassy ones have 0.15 to 0.4 of it, and some lie between.", "The hybrid's gaps of these glasses can miss those of real films by about 2 eV either way. Silica's is 9.9 eV against a measured 8.9 (Afanas'ev and Stesmans, 2000), and MgO's barriers on GaN are 2.3 eV for holes and 0.1 for electrons, against a measured 1.2 and 2.8 (Supardan and colleagues, 2019)."], "quench_ps": 14.1, "partly_crystallised": false, "density_g_cm3": 2.463, "optical_permittivity_zz": 2.412, "gap_ev": {"r2scan": 5.019, "hse06": 6.116, "dielectric_dependent_pbe0": 8.517, "dielectric_dependent_pbe0_with_vibrations": 8.428}, "cations": {"Al": {"anions_around": 3.75, "median_bond_angstrom": 1.722}, "Si": {"anions_around": 4.0, "median_bond_angstrom": 1.628}}, "largest_force_left_ev_angstrom": 0.021, "structure_from_learned_potential": {"lattice_angstrom": [[11.695, 0.0, 0.0], [0.0, 11.695, 0.0], [0.0, 0.0, 11.695]], "sites_fractional": [["N", 0.86, 0.0926, 0.9814], ["O", 0.6499, 0.2018, 0.4361], ["N", 0.569, 0.9435, 0.1269], ["O", 0.1893, 0.8572, 0.4435], ["O", 0.6413, 0.7029, 0.4768], ["O", 0.0014, 0.3804, 0.3334], ["O", 0.8668, 0.7227, 0.026], ["Si", 0.0349, 0.6373, 0.7521], ["O", 0.3665, 0.2862, 0.9286], ["O", 0.8073, 0.8271, 0.4367], ["O", 0.1996, 0.0985, 0.7572], ["N", 0.5882, 0.4129, 0.5272], ["O", 0.4647, 0.4999, 0.7383], ["O", 0.6165, 0.703, 0.094], ["Si", 0.3008, 0.7004, 0.139], ["O", 0.5042, 0.5627, 0.9491], ["Si", 0.4855, 0.7824, 0.7907], ["Si", 0.2412, 0.7518, 0.8912], ["O", 0.2239, 0.4063, 0.2541], ["O", 0.0296, 0.9803, 0.8429], ["O", 0.1169, 0.1826, 0.3343], ["Si", 0.379, 0.2572, 0.0624], ["Si", 0.5806, 0.0722, 0.0648], ["Si", 0.9107, 0.6342, 0.2717], ["Si", 0.6675, 0.0721, 0.4783], ["O", 0.8187, 0.2998, 0.0976], ["Si", 0.2382, 0.8833, 0.3131], ["O", 0.7483, 0.8107, 0.6522], ["O", 0.5355, 0.7127, 0.6837], ["Al", 0.6914, 0.9689, 0.2216], ["Si", 0.0035, 0.4091, 0.8564], ["Si", 0.8656, 0.6144, 0.9361], ["O", 0.9758, 0.8886, 0.5565], ["O", 0.7867, 0.933, 0.8439], ["O", 0.7747, 0.6647, 0.294], ["O", 0.2462, 0.2242, 0.0939], ["Al", 0.1095, 0.3203, 0.2596], ["O", 0.2925, 0.4871, 0.8715], ["N", 0.3685, 0.704, 0.8356], ["O", 0.6307, 0.0761, 0.9372], ["Si", 0.7825, 0.2881, 0.744], ["O", 0.9774, 0.2352, 0.4998], ["Al", 0.5768, 0.4296, 0.683], ["N", 0.9064, 0.6814, 0.8095], ["O", 0.7, 0.1111, 0.1518], ["Al", 0.4674, 0.9882, 0.6292], ["O", 0.0548, 0.5001, 0.766], ["O", 0.049, 0.3177, 0.1171], ["O", 0.8295, 0.6248, 0.5535], ["Si", 0.5351, 0.8052, 0.1433], ["Si", 0.3505, 0.4459, 0.2314], ["Si", 0.7584, 0.0619, 0.8809], ["Al", 0.0439, 0.056, 0.2646], ["O", 0.9802, 0.622, 0.3918], ["O", 0.0841, 0.1139, 0.0107], ["O", 0.4175, 0.4221, 0.3514], ["O", 0.7982, 0.3684, 0.4115], ["Si", 0.2689, 0.1784, 0.663], ["O", 0.1646, 0.8969, 0.6688], ["O", 0.2965, 0.2981, 0.7289], ["Si", 0.1016, 0.18, 0.4767], ["Si", 0.9331, 0.3575, 0.4471], ["O", 0.1672, 0.976, 0.244], ["O", 0.6116, 0.9902, 0.365], ["O", 0.3474, 0.5763, 0.18], ["O", 0.2009, 0.2354, 0.5533], ["Si", 0.7638, 0.7429, 0.5371], ["Al", 0.8178, 0.807, 0.7799], ["O", 0.9907, 0.9117, 0.0562], ["O", 0.4586, 0.9113, 0.7539], ["O", 0.9096, 0.5258, 0.1915], ["O", 0.5884, 0.7667, 0.8863], ["O", 0.4746, 0.8645, 0.5072], ["Si", 0.4075, 0.561, 0.847], ["O", 0.4727, 0.1557, 0.0807], ["Al", 0.5011, 0.7153, 0.5452], ["O", 0.2331, 0.8923, 0.8792], ["Si", 0.1591, 0.9688, 0.7885], ["O", 0.4075, 0.7809, 0.1014], ["O", 0.4156, 0.3656, 0.1377], ["Si", 0.6096, 0.6516, 0.9649], ["O", 0.8009, 0.0399, 0.4868], ["O", 0.8025, 0.8883, 0.1772], ["O", 0.5983, 0.04, 0.5885], ["Si", 0.2677, 0.3513, 0.8535], ["O", 0.7269, 0.5897, 0.9292], ["Si", 0.1124, 0.916, 0.5427], ["O", 0.3703, 0.0984, 0.6165], ["O", 0.9074, 0.3277, 0.7923], ["Si", 0.8894, 0.9364, 0.4572], ["O", 0.1368, 0.703, 0.8159], ["Si", 0.1264, 0.2445, 0.0236], ["O", 0.7626, 0.1559, 0.7805], ["O", 0.7722, 0.2844, 0.6054], ["N", 0.5576, 0.7836, 0.2904], ["N", 0.1272, 0.327, 0.902], ["O", 0.93, 0.1252, 0.1955], ["O", 0.0423, 0.656, 0.6131], ["O", 0.2417, 0.7608, 0.2484], ["Si", 0.498, 0.8929, 0.3702], ["Si", 0.6978, 0.3203, 0.4937], ["Si", 0.9606, 0.5886, 0.5234], ["Si", 0.5068, 0.4913, 0.4292], ["O", 0.1109, 0.0497, 0.5134], ["Al", 0.9178, 0.4122, 0.1], ["O", 0.6763, 0.3723, 0.7747], ["N", 0.9359, 0.4871, 0.9609], ["Si", 0.9884, 0.0216, 0.9707], ["O", 0.9633, 0.9693, 0.351], ["O", 0.2236, 0.7049, 0.0229], ["O", 0.3744, 0.9301, 0.3232], ["Si", 0.6455, 0.6717, 0.3329], ["Si", 0.9058, 0.8191, 0.1177], ["O", 0.9665, 0.4528, 0.5425], ["O", 0.4395, 0.5961, 0.4894], ["Si", 0.8329, 0.1648, 0.108], ["O", 0.5913, 0.5464, 0.3303], ["O", 0.9707, 0.7462, 0.2152]]}, "structure_after_r2scan": {"lattice_angstrom": [[11.661, 0.304, -0.048], [0.304, 11.546, 0.033], [-0.048, 0.033, 11.878]], "sites_fractional": [["N", 0.8596, 0.0914, 0.9835], ["O", 0.648, 0.2072, 0.4351], ["N", 0.5756, 0.9405, 0.1248], ["O", 0.1957, 0.8509, 0.4437], ["O", 0.6446, 0.7063, 0.4758], ["O", 0.0043, 0.3818, 0.3416], ["O", 0.8673, 0.7215, 0.026], ["Si", 0.0343, 0.6355, 0.7544], ["O", 0.3638, 0.2789, 0.9323], ["O", 0.8151, 0.8261, 0.4392], ["O", 0.193, 0.1015, 0.7518], ["N", 0.5868, 0.4186, 0.5275], ["O", 0.4539, 0.4911, 0.7378], ["O", 0.6128, 0.6963, 0.0914], ["Si", 0.3022, 0.7051, 0.1363], ["O", 0.5057, 0.5574, 0.9443], ["Si", 0.4791, 0.7766, 0.7856], ["Si", 0.2377, 0.7526, 0.8894], ["O", 0.222, 0.4112, 0.2531], ["O", 0.0283, 0.9856, 0.8417], ["O", 0.1196, 0.1836, 0.335], ["Si", 0.3761, 0.2543, 0.0653], ["Si", 0.5841, 0.0704, 0.0641], ["Si", 0.9155, 0.6292, 0.2741], ["Si", 0.6637, 0.0743, 0.4757], ["O", 0.8142, 0.3025, 0.095], ["Si", 0.2398, 0.8823, 0.3148], ["O", 0.7439, 0.8156, 0.6489], ["O", 0.5356, 0.7017, 0.683], ["Al", 0.6942, 0.9664, 0.2217], ["Si", 0.0029, 0.4059, 0.8578], ["Si", 0.8645, 0.6156, 0.9348], ["O", 0.983, 0.8931, 0.557], ["O", 0.7845, 0.9357, 0.842], ["O", 0.7785, 0.6643, 0.2965], ["O", 0.2464, 0.22, 0.0986], ["Al", 0.1108, 0.3243, 0.2611], ["O", 0.2906, 0.4855, 0.8791], ["N", 0.3637, 0.701, 0.8307], ["O", 0.6306, 0.0818, 0.9384], ["Si", 0.7853, 0.2925, 0.7426], ["O", 0.9737, 0.2266, 0.4964], ["Al", 0.5757, 0.4387, 0.6795], ["N", 0.9032, 0.6805, 0.8091], ["O", 0.6997, 0.1105, 0.1502], ["Al", 0.4668, 0.99, 0.6243], ["O", 0.0575, 0.4963, 0.7712], ["O", 0.0471, 0.3151, 0.1215], ["O", 0.832, 0.6238, 0.5568], ["Si", 0.5357, 0.8047, 0.1431], ["Si", 0.3486, 0.4477, 0.2303], ["Si", 0.7587, 0.0662, 0.8826], ["Al", 0.0414, 0.0595, 0.2701], ["O", 0.9819, 0.6177, 0.396], ["O", 0.0847, 0.1093, 0.0148], ["O", 0.4193, 0.4282, 0.3482], ["O", 0.7972, 0.3706, 0.4155], ["Si", 0.2626, 0.1839, 0.6639], ["O", 0.1688, 0.8956, 0.669], ["O", 0.287, 0.3009, 0.7335], ["Si", 0.1043, 0.1801, 0.4749], ["Si", 0.9327, 0.3558, 0.4497], ["O", 0.1648, 0.9763, 0.2454], ["O", 0.6104, 0.9922, 0.3629], ["O", 0.3493, 0.5766, 0.1742], ["O", 0.1934, 0.243, 0.5544], ["Si", 0.7653, 0.7457, 0.5367], ["Al", 0.8132, 0.8092, 0.7759], ["O", 0.9958, 0.9029, 0.0511], ["O", 0.4524, 0.9067, 0.7427], ["O", 0.9127, 0.5208, 0.1936], ["O", 0.5779, 0.7658, 0.8851], ["O", 0.4773, 0.869, 0.5048], ["Si", 0.4038, 0.5553, 0.8473], ["O", 0.4719, 0.1513, 0.0857], ["Al", 0.5045, 0.718, 0.5452], ["O", 0.2318, 0.8946, 0.8773], ["Si", 0.1567, 0.9717, 0.7848], ["O", 0.4063, 0.7871, 0.1038], ["O", 0.4119, 0.3624, 0.1386], ["Si", 0.6053, 0.6491, 0.9628], ["O", 0.7982, 0.04, 0.4867], ["O", 0.8113, 0.8889, 0.1782], ["O", 0.5946, 0.043, 0.5832], ["Si", 0.2639, 0.3498, 0.8588], ["O", 0.7273, 0.5919, 0.9273], ["Si", 0.1198, 0.9143, 0.5423], ["O", 0.3684, 0.1052, 0.6174], ["O", 0.911, 0.3266, 0.7899], ["Si", 0.8928, 0.9367, 0.4583], ["O", 0.1316, 0.7042, 0.8188], ["Si", 0.1257, 0.2397, 0.0286], ["O", 0.7613, 0.1628, 0.7851], ["O", 0.7729, 0.281, 0.6062], ["N", 0.5605, 0.7849, 0.2888], ["N", 0.1266, 0.3229, 0.9086], ["O", 0.9275, 0.1254, 0.1962], ["O", 0.0428, 0.6511, 0.6167], ["O", 0.2446, 0.7608, 0.2479], ["Si", 0.4993, 0.8954, 0.3688], ["Si", 0.6984, 0.3218, 0.4954], ["Si", 0.9641, 0.5844, 0.5266], ["Si", 0.5062, 0.4967, 0.4258], ["O", 0.1253, 0.0484, 0.5103], ["Al", 0.9139, 0.4111, 0.0978], ["O", 0.6818, 0.3869, 0.7693], ["N", 0.9355, 0.4846, 0.9613], ["Si", 0.9914, 0.0188, 0.9716], ["O", 0.9652, 0.9715, 0.3548], ["O", 0.2254, 0.7103, 0.0211], ["O", 0.3729, 0.9323, 0.3232], ["Si", 0.6493, 0.67, 0.3352], ["Si", 0.9122, 0.8145, 0.1158], ["O", 0.9687, 0.4465, 0.5464], ["O", 0.4391, 0.608, 0.4813], ["Si", 0.83, 0.1649, 0.1074], ["O", 0.5964, 0.5457, 0.3323], ["O", 0.9767, 0.7365, 0.2135]]}, "run_times": ["r²SCAN and HSE06 on the channel's crystal in our DFT code (8 atoms): 8 s on 16 vCPUs (Intel Xeon).", "melt, quench and vibrations of the glass with PET-MAD, 6 runs (118 atoms): 1,769 to 3,896 s each on 4 vCPUs (AMD EPYC).", "r²SCAN relaxation of the glass in our DFT code, 6 runs (118 atoms): 90 to 330 s each on 16 vCPUs (AMD EPYC, Intel Xeon).", "levels of the glass in our DFT code, once with HSE06 and twice with dielectric-dependent PBE0, 6 runs (118 atoms): 316 to 517 s each on 16 vCPUs (AMD EPYC, Intel Xeon).", "melt and quench of the insulator on the channel with PET-MAD, 10 runs (292 atoms): 755 to 5,074 s each on 16 vCPUs (AMD EPYC, Intel Xeon).", "r²SCAN relaxation of the stack in our DFT code, 10 runs (388 atoms): 154 to 394 s each on 16 vCPUs (AMD EPYC, Intel Xeon)."]}